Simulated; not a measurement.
{"formula": "Ni2GeSe4", "space_group": "Pnma", "property": "electric field gradients and quadrupole couplings", "method": {"name": "r²SCAN", "program": "our DFT code", "known_error": "In our tests on 74 crystals, none a known magnet or with a U, 83 quadrupole couplings lay typically 10% from the measured ones, but small ones can be far off, and in four salts with nearly degenerate d orbitals Fe's Mössbauer splittings were mostly 1.6 to 3 times too large."}, "notes": ["The gradients are for atoms at rest. Vzz is the tensor's principal value of largest size. A coupling is the size of eQVzz/h, for the isotope's tabulated quadrupole moment Q (Stone, IAEA, INDC(NDS)-0833, 2021). A site's number counts its element's sites in the structure's order.", "The gradients are those of the magnetic state, whose order, uneven filling of the orbitals or slight distortion can give a site a gradient or an asymmetry that the structure's symmetry forbids. Where it makes a site's atoms differ, the largest is given. An NQR line leaves out the hyperfine field of that order, which would split it.", "The remaining notes are on the crystal's structure and ground state.", "r²SCAN's large moments can open a gap in a chalcogenide or pnictide of Fe, Co or Ni that is really a metal, as FeSe is, though a real gap may also be over twice as wide.", "r²SCAN can choose the wrong magnetic order, or give one to a crystal that really has none."], "caution": "Some of these results are doubtful; see the notes after them.", "structure": {"cell": {"a": 12.704, "b": 7.383, "c": 6.069}, "sites": [["Ni", "4a", 0, 0, 0], ["Ni", "4c", 0.2346, 0.25, 0.4961], ["Ge", "4c", 0.4131, 0.25, 0.0753], ["Se", "4c", 0.0793, 0.25, 0.2463], ["Se", "4c", 0.4098, 0.25, 0.6864], ["Se", "8d", 0.1687, 0.5019, 0.7568]], "relaxed_in": "r²SCAN", "starting_structure": "a guess, made by putting other elements into another crystal's structure, and relaxing or resizing it with learned potentials"}, "values": {"sites": {"Ni1": {"Vzz_1e21_V_per_m2": -2.51, "asymmetry": 0.11, "isotope": "61Ni", "quadrupole_coupling_size_MHz": 9.83, "highest_NQR_line_MHz": 4.93}, "Ni2": {"Vzz_1e21_V_per_m2": -2.03, "asymmetry": 0.24, "isotope": "61Ni", "quadrupole_coupling_size_MHz": 7.96, "highest_NQR_line_MHz": 4.02}, "Ge": {"Vzz_1e21_V_per_m2": -1.23, "asymmetry": 0.18, "Vzz_axis": "towards a neighbouring Se", "isotope": "73Ge", "quadrupole_coupling_size_MHz": 5.81, "highest_NQR_line_MHz": 0.966}, "Se1": {"Vzz_1e21_V_per_m2": 23.1, "asymmetry": 0.49}, "Se2": {"Vzz_1e21_V_per_m2": 29.7, "asymmetry": 0.13}, "Se3": {"Vzz_1e21_V_per_m2": 22.6, "asymmetry": 0.52}}}, "ground_state": {"method": "r²SCAN", "program": "our DFT code", "energy_above_hull_meV_per_atom": 15, "magnetic_order": "antiferromagnetic"}, "notes_on_the_results": {"notes": ["By Löwdin's projections, Ge's p orbital along the axis of Vzz holds 0.76 electrons, and the two across it 0.74 each on average. These counts move charge from anions to cations, so they compare only between sites with like neighbours, and to about 0.03 electron. In our tests an imbalance of under 0.2 electron followed the gradient poorly.", "The gradient at Ni1 and Ni2 is less sure than the known error says. In our repeats of gradients over 0.3 × 10²¹ V/m² that passed our other checks, our DFT code's and VASP's sizes differed by over a quarter at 17 of 48 sites of Ni and 12 of 44 of Ir, against 4% of all others.", "The remaining notes are on the crystal's structure and ground state.", "A non-collinear magnetic order, of which none was calculated, is likely to be lower.", "In its magnetic order, a distortion shifts atoms by up to 0.07 Å, which is averaged out in the structure that is given."]}, "run_times": {"this_property": ["Our DFT code, r²SCAN single point with electric field gradients (28 atoms, 90 k-points, spin-polarised): 7.1 min on 16 vCPUs (Intel Xeon).", "Our DFT code, r²SCAN single point (28 atoms, 90 k-points, spin-polarised): 2.6 min on 16 vCPUs (AMD EPYC).", "Together these used 2.6 vCPU-hours."]}}